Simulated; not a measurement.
{"formula": "CdSe", "space_group": "P6_3mc", "property": "a dopant's or impurity's charge states, levels and formation energy", "of": {"defect": "Bi on Cd's site"}, "series": ["Guests on Cd's site in CdSe (P6_3mc)", "Bi on Cd's site in different crystals"], "results": {"r²SCAN+rVV10": {"method": {"name": "r²SCAN+rVV10 supercell at one k-point, searched from several starting structures in PBEsol, corrected for its size, and set against HSE06's band edges, with the energies of the states that are stable or nearly so from a larger supercell of 96 atoms at four k-points", "program": "VASP 6.6.1 for the supercells and the alignment of the band edges, and our DFT code for the host's permittivities, gap in HSE06 and competing phases, with our own scripts for the search, the relaxations and the size correction", "known_error": "As it's run here, against 16 measured levels of s and p elements on a site (12 in Si or Ge), this method was 0.09 eV off on average, or 7% of the gap (34% at worst), where guessing mid-gap is 31% off. That passed our mark. It gave no value for 2 more. The tests of the method as it's run here weren't blind: the calculation, and our rules for which values count, were refined after results on those cases had been seen, though nothing was fitted to them. Formation energies were checked only for 8 interstitial 3d metals in Si, and were 0.43 eV (16%) from measured ones on average, and mostly too low.", "formation_energies": "They are VASP's, all shifted by under 0.01 eV, which is our DFT code's difference from it on single points at a charge of +1, each with its own elements. That is because VASP's PAW files here are lighter."}, "values": {"host_band_gap_in_HSE06_eV": 1.58, "stable_charges": [1, 0], "further_charges_may_be_stable": true, "transition_levels": [{"charges": "+1/0", "rests_on": "a hydrogen-like model with r²SCAN's band mass", "above_valence_band_eV": 1.57, "below_conduction_band_eV": 0.02, "kind": "shallow donor"}], "formation_energy_with_fermi_level_at_valence_band_top_eV": {"+2": -0.14, "+1": -0.34, "0": 1.23}, "formation_energy_with_fermi_level_in_mid_gap_eV": 0.45, "growth_for_these_energies": {"favours_the_defect": "most", "chemical_potentials_from_elements_at_0_K_eV": {"Bi": 0.0, "Cd": -0.72}, "in_equilibrium_with": ["elemental Bi", "solid Bi₂Se₃ from the Materials Project"]}}, "bader_charges": {"method": "Bader's partition of r²SCAN+rVV10's density in our DFT code, on VASP's structures and spins, in units of e. They are usually much smaller than formal charges.", "by_the_cell's_charge": {"+1": {"guest": 1.14, "atom_that_it_replaces": 0.82, "nearest_neighbours": [{"element": "Se", "count": 4, "mean_charge": -0.79, "in_the_perfect_crystal": -0.82}]}}}, "second_code": {"method": "Our DFT code repeated the stable states in r²SCAN+rVV10 as single points on VASP's structures and spins, with its own PAW files and its own energies of the elements. It then searched each for a lower electronic state, with the spin free and the atoms held. The structures, the band edges, any change in a larger supercell and any hydrogen-like estimate are taken from the first calculation, so those aren't checked.", "formation_energy_from_the_elements_in_mid_gap": {"VASP_eV": 1.17, "dft_eV": 1.17, "difference_as_percent": 0.1}, "search_by_charge": {"+1": "It found no state more than 0.05 eV lower."}}}, "HSE06": {"method": {"name": "HSE06 supercell at one k-point, with the atoms relaxed from where r²SCAN+rVV10 left them after a search in PBEsol, and corrected for its size, with r²SCAN+rVV10's changes of energy in a larger supercell of 96 atoms at four k-points", "program": "Our DFT code, after the semilocal runs in VASP 6.6.1, with our own scripts for the search, the relaxations and the size correction", "known_error": "As it's run here, against 18 measured levels of s and p elements on a site (13 in Si or Ge), this method was 0.08 eV off on average, or 9% of the gap (36% at worst), and mostly too high, where guessing mid-gap is 32% off. That passed our mark. The tests of the method as it's run here weren't blind: the calculation, and our rules for which values count, were refined after results on those cases had been seen, though nothing was fitted to them."}, "values": {"host_band_gap_eV": 1.58, "stable_charges": [1, 0], "further_charges_may_be_stable": true, "transition_levels": [{"charges": "+1/0", "rests_on": "a hydrogen-like model with r²SCAN's band mass", "above_valence_band_eV": 1.57, "below_conduction_band_eV": 0.02, "kind": "shallow donor"}]}}, "DD-RSH-CAM": {"method": {"name": "DD-RSH-CAM supercell at one k-point, with the atoms relaxed from where r²SCAN+rVV10 left them after a search in PBEsol, and corrected for its size, with r²SCAN+rVV10's changes of energy in a larger supercell of 96 atoms at four k-points", "program": "Our DFT code, after the semilocal runs in VASP 6.6.1, with our own scripts for the search, the relaxations and the size correction", "known_error": "As it's run here, against 16 measured levels of s and p elements on a site (13 in Si or Ge), this method was 0.10 eV off on average, or 10% of the gap (42% at worst), and mostly too high, where guessing mid-gap is 31% off. That passed our mark. It gave no value for 2 more. The tests of the method as it's run here weren't blind: the calculation, and our rules for which values count, were refined after results on those cases had been seen, though nothing was fitted to them."}, "values": {"host_band_gap_eV": 2.1, "stable_charges": [2, 1, 0], "further_charges_may_be_stable": true, "transition_levels": [{"charges": "+2/+1", "above_valence_band_eV": 0.1, "below_conduction_band_eV": 2.0}, {"charges": "+1/0", "rests_on": "a hydrogen-like model with r²SCAN's band mass", "above_valence_band_eV": 2.09, "below_conduction_band_eV": 0.02, "kind": "shallow donor"}]}}}, "agreement": "The functionals r²SCAN+rVV10, HSE06 and DD-RSH-CAM agree that this defect can turn positive (a donor level), but not on its charges: in r²SCAN+rVV10 and HSE06 it is stable at a charge of +1 and 0; in DD-RSH-CAM at +2, +1 and 0. A level counts here however deep it is, and needn't dope the crystal. Further charges may be stable in each. The one level that can be compared is (+1/0): r²SCAN+rVV10, HSE06 and DD-RSH-CAM make it shallow by the same hydrogen-like model, and differ by 1% of the gap. These results aren't independent: the hybrids start from r²SCAN+rVV10's structures and spins, or from each other's, and try no other charge, and r²SCAN+rVV10 takes HSE06's band edges.", "formation_energy_from_the_elements_in_mid_gap": {"about": "The guest comes from its element at 0 K, and any atom that it replaces returns to its own, so no compound limits their chemical potentials. The Fermi level is in the middle of HSE06's gap, and each method has its own lowest charge there. The elements have r²SCAN's structures and magnetic orders in each method, but for weak moments and moves worth under 0.05 eV, and any change that r²SCAN found in a larger supercell is added in each. Unless it's noted otherwise, the r²SCAN and rev-vdW-DF2 values are VASP's, shifted by our DFT code's difference from it on single points in r²SCAN. The HSE06 value comes from the same code and supercells as its levels, with no dispersion forces. The rev-vdW-DF2 value comes from single points in VASP on r²SCAN's structures and spins, at each charge within 0.5 eV of the lowest in r²SCAN. HSE06's and rev-vdW-DF2's formation energies haven't been checked against measurements.", "r²SCAN+rVV10": {"program": "VASP, shifted towards our DFT code", "charge": 1, "energy_eV": 1.17}, "HSE06": {"program": "our DFT code", "charge": 1, "energy_eV": 1.31, "by_charge_with_fermi_level_at_valence_band_top_eV": {"+1": 0.52}}, "rev-vdW-DF2": {"program": "VASP, shifted towards our DFT code", "charge": 1, "energy_eV": 0.97}, "agreement": {"on_the_sign": "they agree", "spread_eV": 0.34, "spread_as_percent_of_the_mean_size": 30}}, "explaining_quantities": {"about": "These are for the first supercell, and the charges that came out stable, except those whose energy is only an estimate. Each functional relaxes from the last one's structure, and stops once it's predicted to gain under 8 meV more (16 in r²SCAN, after its first step), so distances may be a few hundredths of an Å off its own minimum, or still the last one's. One k-point can split bonds that should be equal, by as much as 6% for a soft centre in a narrow gap, and so a splitting of that size doesn't show a real distortion. A guest's move off its site may be false too. Orbitals are Kohn–Sham ones at the supercell's one k-point, which misses the band edges, and count from that functional's own valence-band top with no correction for the cell's charge, so they aren't transition levels. The nearest atoms needn't all be bonded.", "host_band_edges_on_r²SCAN+rVV10's_structure_with_the_mean_potentials_aligned": {"r²SCAN+rVV10": {"valence_band_top_eV": 0.0, "conduction_band_bottom_eV": 1.07}, "HSE06": {"valence_band_top_eV": -0.29, "conduction_band_bottom_eV": 1.3}}, "host_static_permittivity_in_r²SCAN_principal_values": [9.4, 9.4, 9.9], "r²SCAN+rVV10": {"moments_and_shares": "within VASP's atomic spheres", "nearest_atoms_of_the_replaced_atom_Å": {"Se": [2.64, 2.64, 2.64, 2.65]}, "by_charge": {"+1": {"no_atom_moved_in_this_functional": true, "nearest_atoms_Å": {"Se": [2.81, 2.81, 2.81, 2.82]}, "guest_off_its_site_Å": 0.02, "largest_move_of_a_host_atom_Å": 0.18, "the_cell's_moment_μB": 0, "highest_filled_orbital": {"eV": -0.12, "percent_on_the_guest": 11}, "lowest_empty_orbital": {"eV": 2.11, "percent_on_the_guest": 11}}}}, "HSE06": {"moments_and_shares": "Hirshfeld's and Voronoi's, in our DFT code", "nearest_atoms_of_the_replaced_atom_Å": {"Se": [2.64, 2.64, 2.64, 2.65]}, "by_charge": {"+1": {"nearest_atoms_Å": {"Se": [2.78, 2.78, 2.79, 2.8]}, "guest_off_its_site_Å": 0.02, "largest_move_of_a_host_atom_Å": 0.17, "the_cell's_moment_μB": 0, "highest_filled_orbital": {"eV": 0.04, "percent_on_the_guest": 10}, "lowest_empty_orbital": {"eV": 2.64, "percent_on_the_guest": 7}}}}, "DD-RSH-CAM": {"moments_and_shares": "Hirshfeld's and Voronoi's, in our DFT code", "nearest_atoms_of_the_replaced_atom_Å": {"Se": [2.64, 2.64, 2.64, 2.65]}, "by_charge": {"+2": {"nearest_atoms_Å": {"Se": [2.7, 2.7, 2.7, 2.71]}, "guest_off_its_site_Å": 0.03, "largest_move_of_a_host_atom_Å": 0.12, "the_cell's_moment_μB": 1, "moment_on_the_guest_μB": 0.04, "highest_filled_orbital": {"eV": -0.19, "percent_on_the_guest": 11}, "lowest_empty_orbital": {"eV": 1.01, "percent_on_the_guest": 12}}, "+1": {"nearest_atoms_Å": {"Se": [2.77, 2.77, 2.77, 2.79]}, "guest_off_its_site_Å": 0.03, "largest_move_of_a_host_atom_Å": 0.15, "the_cell's_moment_μB": 0, "highest_filled_orbital": {"eV": 0.15, "percent_on_the_guest": 10}, "lowest_empty_orbital": {"eV": 3.17, "percent_on_the_guest": 8}}}}}, "structure": {"host": {"relaxed_in": "r²SCAN+rVV10", "relaxed_by": "our DFT code", "cell": {"a": 4.316, "c": 7.043}, "sites": [["Cd", "2b", "1/3", "2/3", 0], ["Se", "2b", "1/3", "2/3", 0.3757]], "starting_structure": "a measured one from the Crystallography Open Database"}, "defect_in_r²SCAN+rVV10": {"supercell_vectors_Å": [[8.633, 0.0, -7.043], [-4.316, 7.476, -7.043], [4.316, 7.476, 7.043]], "the_16_nearest_atoms_from_the_guest_by_charge_Å": {"+1": [["Se", 2.3, -1.31, -0.93], ["Se", -2.29, -1.34, -0.94], ["Se", 0.01, 2.65, -0.94], ["Se", 0.02, 0.0, 2.82], ["Cd", -2.19, -1.27, 3.56], ["Cd", -2.2, 3.78, 0.04], ["Cd", -4.38, 0.01, 0.01], ["Cd", -2.16, -1.25, -3.6], ["Se", 0.01, 0.0, -4.38], ["Cd", -2.16, -3.82, 0.04], ["Cd", 2.22, 3.78, 0.02], ["Cd", 0.01, 2.56, 3.57], ["Cd", 2.19, -1.26, -3.59], ["Cd", 2.18, -3.81, 0.01], ["Cd", 4.39, 0.03, 0.05], ["Cd", 0.02, 2.52, -3.61]]}}}, "notes": {"on all the methods": ["Charges from +3 to +1 were calculated, in a supercell of 48 atoms whose images lie 11.1 Å apart. There, at one mean-value k-point, away from Γ, VASP relaxed 19 defect structures with PBEsol, and then, with r²SCAN+rVV10, the best at each charge that the defect held. A relaxation stops, often at its first step in the second functional, once it is predicted to gain under 4 meV more in the first or 8 meV in the second (16 after its first step), and that gain is counted. One that runs out of steps may have up to 50 meV left. The size correction (after Kumagai and Oba) uses a static permittivity of 9.4 to 10.0 by axis. Of the structures in PBEsol, 8 began from random distortions, at charges of +2 and +1. Where PBEsol left other forms near the best there, the lowest few were relaxed in r²SCAN+rVV10 too. That stage found no clearly lower state that is counted.", "Only the nearest neighbours are listed, so longer bonds may be left out.", "Every value leaves out spin–orbit coupling, which in r²SCAN+rVV10 narrows the host's gap by 0.12 eV (11%).", "The host was relaxed with its symmetry kept. On a coarser k-mesh that both codes took, VASP's gap with the supercell's PAW files differs from our DFT code's in HSE06 by −0.005 eV (−0.3%), and in DD-RSH-CAM by +0.011 eV (+0.5%).", "DD-RSH-CAM's share of exact exchange comes from the electronic permittivity in r²SCAN, and wasn't made self-consistent. Fitted to the screening in the random-phase approximation on r²SCAN's bands, its inverse range is 1.19 Å⁻¹.", "The search can still miss a lower structure. In 91 settled defects of a random sample, twelve further random starting structures at each charge that they held lowered the least energy at some Fermi level by over 0.1 eV in 11, in r²SCAN's first supercell. The median of those falls was 0.4 eV (17% of the gap), and the largest 1.9 eV. Counting unstable charges too, 27 of 424 states fell by over 0.1 eV. This record's values include no such further random structures.", "To scale any error here, 0.1 eV is 6.3% of this crystal's gap in HSE06. The tests and other runs of ours that the methods' notes cite mostly used earlier builds of the programs."], "on r²SCAN+rVV10": ["Aligned by the mean electrostatic potential, HSE06's valence-band top lies 0.29 eV below r²SCAN+rVV10's, and its conduction-band bottom 0.22 eV above r²SCAN+rVV10's, whose gap is 1.07 eV with the supercell's settings. Unless it is said below, a deep level stays put while those edges move, so its depth changes by that edge's shift.", "With r²SCAN+rVV10, VASP also relaxed the states that are stable or nearly so in a larger supercell, of 96 atoms whose images lie 14.1 Å apart, and corrected them likewise. That changed their energies by −0.02 eV at +1. In that cell they and the perfect crystal were last relaxed with four k-points in place of one, which by itself changed their energies by up to 0.01 eV. One more state was run in that cell, but at a charge of +2, a carrier that was held in the first cell didn't stay localised there by our test, which can be too strict, so its energy is less sure. The results include those changes, while the structures are the first cell's. Any other charge takes the change of the nearest one that was repeated. Counting from the valence-band top, the first cell alone gave (+1/0) shallow, about 0.017 eV from the conduction-band bottom by a hydrogen-like model.", "The level (+1/0) is shallow: no supercell had that charge, and a hydrogen-like model with a calculated band mass of 0.11 free-electron masses binds it by roughly 0.017 eV.", "At a charge of +1, it has 4 Se at 2.81 Å, where Cd had 4 Se at 2.64 Å.", "Spin–orbit coupling is left out, and could move a level in the 6p shell of Bi by half an eV or more, though hardly one in its 6s shell. No run was made at a charge of 0, so a deeper state there isn't ruled out. No run was made at a negative charge, since the search stops where PBEsol shows no level of the defect's own for more electrons, so such a state isn't ruled out.", "With the Fermi level at the valence-band top, the formation energy is 0.99 eV at a charge of +3. By these runs that charge is never stable, and in a larger cell the defect may not keep it.", "With the Fermi level less than 0.34 eV above the valence-band top its energy is below zero, so it would form until it had pushed the Fermi level back.", "The chemical potentials rest on energies at 0 K in r²SCAN+rVV10, by our DFT code, of the elements, the host and any competing phases, each relaxed within its symmetry and searched for lower magnetic states in small cells. Those phases were picked from lists of known and predicted crystals by earlier calculations and learned potentials' estimates, so one may have been missed. Unmeasured cells that seem to be only the host with a little of the guest weren't counted."], "on HSE06": ["Our DFT code then relaxed the perfect cell and three of the defect's structures in HSE06, on the same lattice but without dispersion forces. The perfect cell's atoms hardly moved. The valence-band top and the gap of 1.58 eV are HSE06's by our DFT code for the crystal's own cell, whose atoms were relaxed likewise, but on a k-mesh and with its symmetry kept. That hardly changed the gap.", "At each structure's end our DFT code searched for a lower electronic state, with the net spin free. The atoms were held in that search, so it can miss a state that is lower only once they have moved. For the states that count it found none more than 0.03 eV lower.", "With r²SCAN+rVV10, VASP also relaxed the states that are stable or nearly so in a larger supercell, of 96 atoms whose images lie 14.1 Å apart, and corrected them likewise. That changed their energies by −0.02 eV at +1. In that cell they and the perfect crystal were last relaxed with four k-points in place of one, which by itself changed their energies by up to 0.01 eV. One more state was run in that cell, but at a charge of +2, a carrier that was held in the first cell didn't stay localised there by our test, which can be too strict, so its energy is less sure. HSE06 wasn't run in that cell, and its energies at those charges are given the same changes. Any other charge takes the change of the nearest one that was repeated.", "As the Fermi level rises through the gap, the defect's charge goes from +1 to 0. (+1/0) is shallow: no supercell had that charge, and a hydrogen-like model with a calculated band mass of 0.11 free-electron masses binds it by roughly 0.017 eV. No negative state was found to be stable in the gap.", "Counting from the valence-band top, the study from r²SCAN+rVV10's energies, in the same gap, has (+1/0) shallow, about 0.017 eV from the conduction-band bottom by a hydrogen-like model.", "At a charge of +1, it has 4 Se at 2.79 Å, where Cd had 4 Se at 2.64 Å.", "The defect's own relaxation in HSE06 gained 0.21 eV at +3, 0.00 eV at +2 and 0.01 eV at +1.", "Spin–orbit coupling is left out, and could move a level in the 6p shell of Bi by half an eV or more, though hardly one in its 6s shell. No run was made at a charge of 0, so a deeper state there isn't ruled out. No run was made at a negative charge, since the search stops where PBEsol shows no level of the defect's own for more electrons, so such a state isn't ruled out.", "A shallow level's depth isn't the hybrid's own, since the model takes the mass and permittivity that the study in r²SCAN used."], "on DD-RSH-CAM": ["Our DFT code then relaxed the perfect cell and three of the defect's structures in DD-RSH-CAM, on the same lattice but without dispersion forces. The perfect cell's atoms hardly moved. The valence-band top and the gap of 2.10 eV are DD-RSH-CAM's by our DFT code for the crystal's own cell, whose atoms were relaxed likewise, but on a k-mesh and with its symmetry kept. That hardly changed the gap. DD-RSH-CAM's share of exact exchange falls from 100% at short range to 16% at long range, which is the inverse of the crystal's electronic permittivity, and is half way between at 0.4 Å.", "At each structure's end our DFT code searched for a lower electronic state, with the net spin free. The atoms were held in that search, so it can miss a state that is lower only once they have moved. For the states that count it found none more than 0.03 eV lower.", "With r²SCAN+rVV10, VASP also relaxed the states that are stable or nearly so in a larger supercell, of 96 atoms whose images lie 14.1 Å apart, and corrected them likewise. That changed their energies by −0.02 eV at +1. In that cell they and the perfect crystal were last relaxed with four k-points in place of one, which by itself changed their energies by up to 0.01 eV. One more state was run in that cell, but at a charge of +2, a carrier that was held in the first cell didn't stay localised there by our test, which can be too strict, so its energy is less sure. DD-RSH-CAM wasn't run in that cell, and its energies at those charges are given the same changes. Any other charge takes the change of the nearest one that was repeated.", "As the Fermi level rises through the gap, the defect's charge goes from +2 to +1, then 0. (+2/+1) lies 0.10 eV above the valence-band top and 2.00 eV below the conduction-band bottom. (+1/0) is shallow: no supercell had that charge, and a hydrogen-like model with a calculated band mass of 0.11 free-electron masses binds it by roughly 0.017 eV. No negative state was found to be stable in the gap.", "Counting from the valence-band top, the study from r²SCAN+rVV10's energies, in HSE06's gap of 1.6 eV, has (+1/0) shallow, about 0.017 eV from the conduction-band bottom by a hydrogen-like model.", "At a charge of +2, with one unpaired electron and 78% of the atoms' spin on four Se, it has 4 Se at 2.71 Å, where Cd had 4 Se at 2.64 Å. At a charge of +1, it has 4 Se at 2.77 Å, where Cd had 4 Se at 2.64 Å.", "The defect's own relaxation in DD-RSH-CAM gained 0.28 eV at +3, 0.01 eV at +2 and 0.01 eV at +1.", "Spin–orbit coupling is left out, and could move a level in the 6p shell of Bi by half an eV or more, though hardly one in its 6s shell. No run was made at a charge of 0, so a deeper state there isn't ruled out. No run was made at a negative charge, since the search stops where PBEsol shows no level of the defect's own for more electrons, so such a state isn't ruled out. That near the valence-band top, and at so high a charge, (+2/+1) may not lie in the gap at all, given the error of the correction for the cell's size.", "A shallow level's depth isn't the hybrid's own, since the model takes the mass and permittivity that the study in r²SCAN used."]}, "run_times": ["HSE06 single point, with a search for lower states, in our DFT code (48 atoms): 189 s on 8 vCPUs (AMD EPYC).", "HSE06 relaxation, with a search for lower states, in our DFT code, 4 runs (48 atoms): 92 to 770 s each on 8 vCPUs (AMD EPYC, Intel Xeon).", "HSE06 band edges of the host in our DFT code (4 atoms): 6 s on 16 vCPUs (AMD EPYC).", "HSE06 relaxation of the host's own cell in our DFT code (4 atoms): 55 s on 8 vCPUs (Intel Xeon).", "DD-RSH-CAM single point, with a search for lower states, in our DFT code (48 atoms): 236 s on 8 vCPUs (AMD EPYC).", "DD-RSH-CAM relaxation, with a search for lower states, in our DFT code, 4 runs (48 atoms): 107 to 1,025 s each on 8 vCPUs (AMD EPYC, Intel Xeon).", "DD-RSH-CAM band edges of the host in our DFT code (4 atoms): 9 s on 16 vCPUs (AMD EPYC).", "DD-RSH-CAM relaxation of the host's own cell in our DFT code (4 atoms): 51 s on 8 vCPUs (Intel Xeon).", "HSE06 single point of a reference in our DFT code, 2 runs (2 atoms): 16 to 17 s each on 8 vCPUs (AMD EPYC).", "r²SCAN+rVV10 single point, with a search for lower states, in our DFT code, 2 runs (48 atoms): 43 to 52 s each on 8 vCPUs (AMD EPYC).", "r²SCAN+rVV10 single point of a reference in our DFT code, 2 runs (2 atoms): 4 to 14 s each on 8 vCPUs (AMD EPYC, Intel Xeon)."]}